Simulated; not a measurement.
{"formula": "VFe2Pt", "space_group": "P4/mmm", "property": "optical response and colour of a metal", "method": {"name": "r²SCAN", "program": "dft", "known_error": "In our tests on 21 metals, its reflectance near 633 nm missed the measured one by 4 percentage points in the median, but by 19 to 28 in copper, TiN and AuAl₂, and in an earlier test by 38 in VN."}, "notes": ["The spectrum is that of independent particles, without local fields or spin–orbit coupling. The free electrons' damping isn't calculated, but taken as 0.1 eV. The transitions between bands are smeared by 0.1 eV, and their lifetimes, which would smooth peaks and dips, are left out.", "A reflectance is a flat surface's at normal incidence, and the colour is that of its mirror reflection in daylight. They and ε are means over polarisations. The film is free-standing and has that mean ε, and the sunlight is AM1.5G. The sphere is far smaller than the wavelength, and a value for a range is a mean over photon energy.", "These are the figures of the magnetic order that is given, and can change much with that order. The plasma energy and colour can be far off if the moments are false.", "The lowest plasmon is taken as the first energy at which ε₁ rises through zero with an ε₂ under 2, or under 5 if that zero is sharp. The strongest peak of energy loss can lie far higher. Over 8 eV ε₁ often grazes zero, so the plasmon can be many eV wide, and another zero could have counted. Its energy hasn't been tested against measurement.", "The remaining notes are on the crystal's structure and ground state.", "r²SCAN puts the magnetic metals Cr, Fe and Co too low in energy beside many of their compounds, so one that has been made can seem unstable, most of all where that element is among its competing phases.", "r²SCAN can give a metal moments that are too large, or that the real one lacks, and can choose the wrong order."], "values": {"unscreened_plasma_energy_of_free_electrons_eV": 4.39, "least_unscreened_plasma_energy_over_polarisations_eV": 4.09, "polarisation_of_plasmon_and_onset": "none, as they are those of the mean ε", "lowest_plasmon_eV": 11.37, "interband_onset_eV": null, "reflectance_percent": {"450 nm": 63, "550 nm": 65, "633 nm": 63, "650 nm": 63}, "permittivity_at_633_nm": {"ε1": 8.1, "ε2": 44}, "interband_ε2": {"0.5 eV": 53, "0.75 eV": 24, "1 eV": 17, "1.25 eV": 27, "1.5 eV": 32, "2 eV": 43, "3 eV": 21, "5 eV": 6.9}, "colour_CIELAB": {"L*": 84, "a*": -2, "b*": 1, "C*": 3}, "sunlight_absorbed_by_an_opaque_piece_percent": 39, "daylight_through_a_10_nm_film_percent": 10, "width_of_hyperbolic_range_eV": 0.0, "absorption_of_a_small_sphere_in_water_um2_per_um3": {"400 to 700 nm": 8.7, "700 to 1350 nm": 3.2}, "mean_interband_ε2_from_800_to_2500_nm": 27}, "structure": {"cell": {"a": 3.759, "c": 3.721}, "sites": [["V", "1a", 0, 0, 0], ["Fe", "2e", 0, 0.5, 0.5], ["Pt", "1c", 0.5, 0.5, 0]], "relaxed_in": "r²SCAN", "starting_structure": "a calculated one from the Open Quantum Materials Database"}, "ground_state": {"method": "r²SCAN", "program": "dft", "energy_above_hull_meV_per_atom": 36, "magnetic_order": "ferrimagnetic"}, "notes_on_the_results": {"notes": ["The free electrons' plasma energy is 4.39 eV (4.5 across c and 4.1 along c). The mean ε₁ first rises through zero at 0.89 eV, but with an ε₂ of 20 that is too damped to count as a plasmon. The lowest zero that is sharp, or has little loss, is the plasmon at 11.37 eV.", "Up to 8 eV, the mean ε₂ of the transitions between bands has a local peak of 43 at 2.0 eV. It is already over 1 at 0.3 eV, the lowest energy that is looked at, so no onset is given. A clear window, in which it stays under 1 just above the plasmon, is looked for only where the plasmon lies under 5 eV.", "Between 0.5 and 5 eV, a small sphere of it in water absorbs with its most prominent peak at 0.92 eV, where its cross-section for each volume is 4.7 μm² per μm³ and ε is −1.4 + 18i for the polarisation that absorbs most. By 5 eV that cross-section has risen further, to 77. The sphere's plasmon needs ε₁ near −3.5 and a small ε₂.", "From 0.70 eV to 0.93 eV, ε₁ is negative for one polarisation and positive for another. But to count as hyperbolic it has to be larger in size than ε₂ in both, and no such range is 0.05 eV wide. Within that stretch it comes nearest at 0.88 eV, where ε is −6.1 + 19i across c and 8.4 + 25i along c."]}, "run_times": {"this_property": ["r²SCAN single point with independent-particle optics (4 atoms, 3,888 k-points, 972-point k-mesh for the optics, 73 bands, k·p interpolation between the k-points, spin-polarised): 77 s on 4 vCPUs (AMD EPYC)."]}}